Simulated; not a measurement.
{"formula": "FrSn2Cl5", "space_group": "I4/mcm", "property": "spin–orbit splittings at the band edges", "method": {"name": "r²SCAN with spin–orbit coupling", "program": "dft", "known_error": "In our tests on 11 semiconductors with no atom heavier than tellurium, r²SCAN's split-off energies were typically 5% under the measured ones (in Carrier and Wei, arXiv:cond-mat/0403409), while its gaps are usually too narrow, and its spin splittings have had only one test against measurement (Sakano et al., arXiv:1205.3005)."}, "notes": ["The bands, and so the gap, were made self-consistent with spin–orbit coupling, with no atom moved.", "The crystal has an inversion, which with time reversal keeps every level twofold, so no band's spins are split.", "Coordinates of k are in the reciprocal axes of the conventional cell.", "The remaining notes are on the crystal's structure and ground state.", "Rough estimates, from structures that learned potentials relaxed, put some other structures of this formula higher, and DFT didn't calculate them.", "Nearly all the compounds of Fr from which the hull is built are copies of like elements' compounds, so a missing competing phase is likelier than usual.", "The gap of a halide in r²SCAN+rVV10 is typically 25 to 35% too narrow, by our tests."], "values": {"r²SCAN_gap_without_the_coupling_eV": 3.3, "r²SCAN_gap_with_the_coupling_eV": 3.25, "valence_top_at": "near k = (0.28, 0.28, 1)", "conduction_bottom_at": "zone-boundary point k = (0, 0, 1)", "valence_spin_splitting_meV": 0, "valence_spin_splitting_coefficient_α_eV_Å": 0, "conduction_spin_splitting_meV": 0, "conduction_spin_splitting_coefficient_α_eV_Å": 0}, "structure": {"cell": {"a": 8.096, "c": 15.142}, "sites": [["Fr", "4a", 0, 0, 0.25], ["Sn", "8h", 0.1808, 0.6808, 0], ["Cl", "4c", 0, 0, 0], ["Cl", "16l", 0.1626, 0.6626, 0.3773]], "relaxed_in": "r²SCAN+rVV10", "starting_structure": "a guess, made by putting other elements into another crystal's structure, with its cell estimated from like compounds, by learned potentials and a fit to DFT's volumes"}, "ground_state": {"method": "r²SCAN+rVV10", "program": "dft", "energy_above_hull_meV_per_atom": 0, "magnetic_order": "none"}, "notes_on_the_results": {"notes": ["Without the coupling, neither edge is a threefold level that lies clear of the other bands, so no split-off energy is given."]}, "run_times": {"this_property": ["r²SCAN single point, 2 runs (16 atoms): 23 s (16 k-points) and 35 s (75 k-points) on 4 vCPUs (Intel Xeon).", "r²SCAN single point with band energies, 2 runs (16 atoms, 16 k-points): 7 s (bands at 39 k-points) and 16 s (bands at 32 k-points) on 16 vCPUs.", "r²SCAN+SOC single point with band energies (16 atoms, 16 k-points, with a search for the band edges over many further k-points): 3.8 min on 16 vCPUs (AMD EPYC).", "Together these used 70 vCPU-minutes."]}}